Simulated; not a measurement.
{"formula": "Sr8Bi4OF2", "space_group": "I4/mmm", "property": "surface energy and band edges", "of": {"face": "(1 0 1)", "terminations": ["SrO, with Sr at 0.40 Å beneath it as cut", "Sr, with Bi at 0.47 Å, Sr at 0.82 Å and F at 0.93 Å beneath it as cut"]}, "method": {"name": "r²SCAN+rVV10 on a slab, with HSE06 for the band edges that are marked so", "program": "dft", "known_error": "In our tests on ten faces, ionisation energies were on average 0.4 eV off in HSE06 and 0.8 in r²SCAN, and up to 1.1 and 1.7 too low (MgO), and seven faces' affinities 0.3 and 0.4 eV off on average, and up to 0.9 and 1.2; the surface energy is untested."}, "notes": ["The band edges are the crystal's own, and leave out the face's states in the gap, which either side may hold.", "The cut breaks 13.3 Sr–Bi (3.47 to 3.60 Å), 2.2 Sr–F (2.59 Å) and 2.2 Sr–O (2.48 to 2.98 Å) bonds per nm², for the two new faces together.", "The slab's two sides differ, so its energy and stress are their means, and any pair of numbers is in the order of the terminations.", "The slab is bare and stoichiometric. A learned potential (PET-OMat) chose its cut and starting positions, from which r²SCAN+rVV10 relaxed it, with its middle held. A reconstruction may have been missed.", "The remaining notes are on the crystal's structure and ground state.", "Without spin–orbit coupling, the gap in r²SCAN+rVV10 of a compound of Pb, Bi or Po can be far wider than the real one, as it is in PbTe and Bi₂Te₃.", "With spin–orbit coupling a gap in r²SCAN+rVV10 is usually too narrow, so it needn't be nearer the real one than the gap without."], "values": {"mean_surface_energy_J_per_m2": 0.74, "ionisation_energy_eV": [2.55, 2.87], "electron_affinity_eV": [1.31, 1.63], "ionisation_energy_hse06_eV": [2.59, 2.92], "electron_affinity_hse06_eV": [1.15, 1.48], "empty_surface_states_below_conduction_bottom_eV": 0.3, "mean_tensile_surface_stress_averaged_over_directions_N_per_m": 0.1, "outer_atoms_move_out_from_slab_middle_A": [{"Sr": 0.06, "O": -0.11}, {"Sr": -0.4}]}, "structure": {"cell": {"a": 4.954, "c": 36.17}, "sites": [["Sr", "4c", 0, 0.5, 0], ["Sr", "4d", 0, 0.5, 0.25], ["Sr", "4e", 0, 0, 0.0823], ["Sr", "4e", 0, 0, 0.34], ["Bi", "4e", 0, 0, 0.1778], ["Bi", "4e", 0, 0, 0.4328], ["O", "2a", 0, 0, 0], ["F", "4e", 0, 0, 0.2711]], "relaxed_in": "r²SCAN+rVV10", "starting_structure": "a calculated one, made by putting other elements into a structure from the Materials Project or the Crystallography Open Database and relaxing it with the learned potential PET-OMat", "slab": {"atoms": 75, "thickness_A": 24.5, "surface_cell": {"a": 4.95, "b": 18.42, "gamma": 97.7}}}, "ground_state": {"method": "r²SCAN+rVV10", "program": "dft", "energy_above_hull_meV_per_atom": 18, "magnetic_order": "none"}, "notes_on_the_results": {"notes": ["The values leave out spin–orbit coupling, which takes the crystal's gap from 1.24 to 0.73 eV, and can move both band edges.", "Another cut of this face gives 0.74 J/m²."]}, "run_times": {"this_property": ["The learned potential PET-OMat, first guess at the structure, which DFT may not use (15 atoms): 14 s on 4 vCPUs (AMD EPYC).", "The learned potential PET-OMat, screening and relaxations of candidate slabs, 4 runs: from 1.8 min (at most 128 atoms, 1 face) to 11 min (at most 128 atoms, 13 faces) on 16 vCPUs, summing to 17 min.", "r²SCAN+rVV10 single point, 22 runs: from 12 s (30 atoms, 36 k-points, cell with vacuum) to 11 min (75 atoms, 33 k-points, cell with vacuum) on 16 vCPUs, summing to 53 min.", "r²SCAN+rVV10 single point, 8 runs (15 atoms): from 36 s (50 k-points) to 4.6 min (96 k-points) on 4 vCPUs (Intel Xeon), summing to 15 min.", "r²SCAN+rVV10 relaxation in a fixed cell, 10 runs (cell with vacuum): from 7 s (15 atoms, 16 k-points, 6 steps) to 7.2 min (150 atoms, 5 k-points, 5 steps) on 16 vCPUs, summing to 30 min.", "r²SCAN+rVV10 single point with band energies, 5 runs (cell with vacuum): from 51 s (30 atoms, 36 k-points, bands at 17 k-points) to 29 min (150 atoms, 6 k-points, bands at 13 k-points) on 16 vCPUs, summing to 50 min.", "r²SCAN+rVV10 single point with band energies, 2 runs (15 atoms, bands at 1 k-point): 18 s (25 k-points) and 22 s (49 k-points) on 4 vCPUs (Intel Xeon).", "HSE06 single point with band energies (15 atoms, 49 k-points, bands at 3 k-points): 51 s on 16 vCPUs (AMD EPYC).", "HSE06 single point, 5 runs (cell with vacuum): from 38 s (15 atoms, 16 k-points) to 27 min (90 atoms, 4 k-points) on 16 vCPUs, summing to 56 min.", "Together these used 56 vCPU-hours.", "These runs were for 5 cuts of its faces together."]}}